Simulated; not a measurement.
{"formula": "CdAlSbSe", "space_group": "R3m", "property": "surface energy and band edges", "of": {"face": "(0 1 -1 5)", "terminations": ["Sb, with Al at 0.36 Å beneath it as cut", "Cd, with Se at 0.27 Å beneath it as cut"]}, "method": {"name": "r²SCAN+rVV10 on a slab", "program": "dft"}, "notes": ["The cut breaks 2.5 Al–Sb (2.65 Å), 2.5 Al–Se (2.42 Å) and 2.5 Cd–Se (2.69 Å) bonds per nm², for the two new faces together.", "The slab's two sides differ, so its energy and stress are their means, and any pair of numbers is in the order of the terminations.", "The slab is bare and stoichiometric. A learned potential (PET-OMat) chose its cut.", "The values leave out spin–orbit coupling.", "The remaining notes are on the crystal's structure and ground state.", "Without spin–orbit coupling, a narrow gap in r²SCAN+rVV10 of a compound of Sb, Te, Hg or Tl can be too wide as well as too narrow.", "With spin–orbit coupling a gap in r²SCAN+rVV10 is usually too narrow, so it needn't be nearer the real one than the gap without."], "caution": "Some of these results are doubtful; see the notes after them.", "values": {"mean_surface_energy_J_per_m2": null, "ionisation_energy_eV": null, "electron_affinity_eV": null}, "structure": {"cell": {"a": 4.331, "c": 21.153}, "sites": [["Cd", "3a", 0, 0, 0], ["Al", "3a", 0, 0, 0.4951], ["Sb", "3a", 0, 0, 0.8693], ["Se", "3a", 0, 0, 0.3805]], "relaxed_in": "r²SCAN+rVV10", "starting_structure": "a calculated one, made by putting other elements into a structure from the Materials Project or the Crystallography Open Database and relaxing it with the learned potential PET-OMat", "slab": {"atoms": 32, "thickness_A": 22.5, "surface_cell": {"a": 4.33, "b": 9.67, "gamma": 77.1}}}, "ground_state": {"method": "r²SCAN+rVV10", "program": "dft", "energy_above_hull_meV_per_atom": 0, "magnetic_order": "none"}, "notes_on_the_results": {"notes": ["As cut, the slab has an electric field inside, from a polar cut or from charge that passes between its sides, and it wasn't relaxed. Another termination of this face needn't have one. Such a field tilts a slab's levels, and makes its energy depend on its thickness. So its figures are unreliable, and none is given as a value."], "on_the_method": {"known_error": "None applies, since it gives no value."}}, "run_times": {"this_property": ["The learned potential PET-OMat, first guess at the structure, which DFT may not use (4 atoms): 16 s on 4 vCPUs (AMD EPYC).", "The learned potential PET-OMat, screening and relaxations of candidate slabs, 4 runs (at most 128 atoms): from 40 s (1 face) to 3.2 min (12 faces) on 16 vCPUs, summing to 5.9 min.", "r²SCAN+rVV10 relaxation in a fixed cell, 4 runs (cell with vacuum): from 22 s (16 atoms, 18 k-points, 5 steps) to 54 s (24 atoms, 18 k-points, 6 steps) on 16 vCPUs (AMD EPYC), summing to 2.6 min.", "r²SCAN+rVV10 single point, 12 runs (cell with vacuum): from 18 s (16 atoms, 28 k-points) to 2.0 min (24 atoms, 104 k-points) on 16 vCPUs (AMD EPYC), summing to 10 min.", "r²SCAN+rVV10 single point, 7 runs: from 14 s (4 atoms, 252 k-points) to 3.5 min (4 atoms, 1,872 k-points) on 4 vCPUs, summing to 9.4 min.", "r²SCAN+rVV10 single point with band energies, 2 runs (cell with vacuum): 77 s (40 atoms, 16 k-points, bands at 20 k-points) and 1.9 min (24 atoms, 28 k-points, bands at 35 k-points) on 16 vCPUs (AMD EPYC).", "r²SCAN+rVV10 single point with band energies (4 atoms, 196 k-points, bands at 1 k-point): 16 s on 4 vCPUs (Intel Xeon).", "HSE06 single point with band energies (4 atoms, 196 k-points, bands at 1 k-point): 25 s on 16 vCPUs (AMD EPYC).", "HSE06 single point, 2 runs (cell with vacuum): 6.4 min (16 atoms, 16 k-points) and 9.4 min (28 atoms, 9 k-points) on 16 vCPUs (AMD EPYC).", "Together these used 11 vCPU-hours.", "These runs were for 5 cuts of its faces together."]}}